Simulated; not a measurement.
{"formula": "MgFeTiO4", "space_group": "P4_1", "property": "effective masses", "method": {"name": "r²SCAN+U without spin–orbit coupling or phonons, as the bare bands' conductivity masses, averaged over each edge's carriers at 300 K", "program": "The DFT code and BoltzTraP2 26.3.1"}, "notes": ["A carrier's mass is the harmonic mean over directions.", "The distance to the next band is the least at one k-point, among the states within 0.1 eV of the edge.", "The moments are held in their order, which a real crystal may have lost at 300 K. Another order, even of nearly the same energy, can halve or double a heavy mass.", "Values are capped at 50 mₑ. A heavier mass is only rough, and the interpolation's noise can make it far too light.", "These masses can depend strongly on the U, and with the same U two codes differed by a quarter in one of our tests. Real carriers in such a crystal may hop as small polarons, which are left out.", "The remaining notes are on the crystal's structure and ground state.", "In our tests on oxides, the gap in r²SCAN with a U missed measured ones by 0.5 eV on average, and was about as often too wide as too narrow.", "r²SCAN+U can choose the wrong magnetic order, or give one to a crystal that really has none.", "With a U, an order of the d orbitals can distort a crystal far more than it really does."], "caution": "Some of these results are doubtful; see the notes after them.", "values": {"electron_mass_mₑ": 4.6, "electron_masses_by_direction_mₑ": {"in the ab plane": 3.5, "along c": 12}, "electron_density_of_states_mass_mₑ": 4.1, "effective_density_of_conduction_states_at_300_K_per_cm3": 2.1e+20, "distance_to_the_next_conduction_band_of_its_spin_eV": 0.0, "hole_mass_mₑ": 50, "hole_masses_by_direction_mₑ": {"in the ab plane": "over 50", "along c": 19}, "hole_density_of_states_mass_mₑ": 19, "effective_density_of_valence_states_at_300_K_per_cm3": 2.1e+21, "distance_to_the_next_valence_band_of_its_spin_eV": 0.0}, "structure": {"cell": {"a": 6.041, "c": 8.471}, "sites": [["Mg", "4a", 0.2409, 0.2505, 0], ["Fe", "4a", 0.2506, 0.4966, 0.3781], ["Ti", "4a", 0.0039, 0.2632, 0.6204], ["O", "4a", 0.0085, 0.2257, 0.3934], ["O", "4a", 0.0236, 0.7576, 0.3592], ["O", "4a", 0.2273, 0.4791, 0.6318], ["O", "4a", 0.2394, 0.5338, 0.118]], "relaxed_in": "r²SCAN+U (U = 2.5 eV on Fe and 1.4 eV on Ti)", "starting_structure": "a calculated one from the Open Quantum Materials Database"}, "ground_state": {"method": "r²SCAN+U", "program": "dft", "energy_above_hull_meV_per_atom": 23, "magnetic_order": "antiferromagnetic"}, "notes_on_the_results": {"notes": ["Holes: 310 mₑ in the ab plane and 18.7 along c, with a harmonic mean of 50.0. Their density-of-states mass, with all bands and valleys, is 19.3 mₑ. At the edge's own wavevector, the next band of its spin lies 0.12 eV lower. Among the states within 0.1 eV of the edge, that vertical distance falls to zero.", "The magnetic cell is twice as large as the crystal's primitive cell. That folds the bands, so the next band can be the same one, brought from another wavevector.", "A check of the slopes at some points suggests that the interpolation makes the holes about 10% too light.", "The remaining notes are on the crystal's structure and ground state.", "The crystal's relaxation began in space group P4_122 with 28 atoms in the primitive cell, and didn't keep that symmetry.", "The lowest calculated mixture of competing phases rests on the fitted energy of Fe, with which that metal's compounds are usually off by 0.1 eV for each of its atoms, and seldom by over 0.3. Alloys and other metal-rich compounds of Fe are left out in r²SCAN+U, and one of them might lower the mixture."], "on_the_method": {"known_error": "We have no test on magnets or on bands as narrow as its electrons' and holes', whose masses depend strongly on the functional and the U, and whose real carriers often hop as small polarons."}}, "run_times": {"this_property": ["r²SCAN+U single point with band energies, 7 runs (56 atoms, 54 k-points, spin-polarised): from 56 s (bands at 20 k-points) to 13 min (bands at 160 k-points) on 16 vCPUs (Intel Xeon), summing to 52 min.", "BoltzTraP2, band interpolation and Boltzmann transport (56 atoms, 40 bands, 120 irreducible k-points): 6 s on 4 vCPUs (AMD EPYC).", "Together these used 14 vCPU-hours."]}}